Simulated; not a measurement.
{"formula": "C12H8FeN2", "space_group": "P2_1/m", "property": "Mössbauer parameters", "of": {"nucleus": "57Fe"}, "method": {"name": "r²SCAN+rVV10", "program": "dft", "known_error": "In our tests its isomer shifts missed 37 measured ones by 0.07 mm/s on average, and its splittings were typically a quarter off, but far more in FeSi, FeP and FeSe and where d orbitals are nearly degenerate."}, "notes": ["The parameters are for atoms at rest. Velocities are for the γ ray of 14.41 keV. The splitting has the sign of eQVzz, for the excited level's tabulated quadrupole moment Q of +160 mb (Stone, IAEA, INDC(NDS)-0833, 2021).", "The isomer shift is against α-iron, at room temperature, from the density at the nucleus by a straight line that is fitted to the measured shifts of 37 sites.", "The remaining notes are on the crystal's structure and ground state.", "In a crystal of molecules, the gap in r²SCAN+rVV10 was typically 35 to 45% narrower than by G₀W₀ in our tests."], "values": {"sites": {"Fe": {"isomer_shift_mm_per_s": 0.4, "quadrupole_splitting_mm_per_s": 1.72, "Vzz_1e21_V_per_m2": 10.3, "asymmetry": 0.09, "Vzz_axis": "at 34° to its shortest bond (to C)"}}}, "structure": {"cell": {"a": 6.424, "b": 11.262, "c": 6.733, "beta": 111.77}, "sites": [["N", "4f", 0.0551, 0.0511, 0.2562], ["H", "2e", 0.8653, 0.25, 0.96], ["H", "2e", 0.9394, 0.25, 0.4467], ["H", "4f", 0.1758, 0.1294, 0.7901], ["H", "4f", 0.3175, 0.5566, 0.611], ["H", "4f", 0.3947, 0.557, 0.1013], ["Fe", "2e", 0.5165, 0.25, 0.1125], ["C", "2e", 0.6852, 0.25, 0.9097], ["C", "2e", 0.7618, 0.25, 0.412], ["C", "4f", 0.2093, 0.112, 0.2863], ["C", "4f", 0.3195, 0.1866, 0.8189], ["C", "4f", 0.3743, 0.6472, 0.6209], ["C", "4f", 0.3984, 0.1853, 0.3278], ["C", "4f", 0.454, 0.6476, 0.1243]], "relaxed_in": "r²SCAN+rVV10", "starting_structure": "a measured one from the Crystallography Open Database"}, "ground_state": {"method": "r²SCAN+rVV10", "program": "dft", "energy_above_hull_meV_per_atom": 291, "magnetic_order": "none"}, "notes_on_the_results": {"notes": ["By Löwdin's projections, Fe's d orbitals hold 6.87 electrons, and dxy + dx²−y² − (dxz + dyz)/2 − dz² is +0.58, with z along the axis of Vzz. These counts move charge from anions to cations, so they compare only between sites with like neighbours, and to about 0.03 electron. A positive imbalance makes Vzz more positive, but uneven p orbitals, which aren't counted, often outweigh it."]}, "run_times": {"this_property": ["r²SCAN+rVV10 single point with electric field gradients (46 atoms, 90 k-points): 26 s on 16 vCPUs (Intel Xeon).", "r²SCAN+rVV10 single point (46 atoms, 90 k-points): 37 s on 16 vCPUs (Intel Xeon).", "Together these used 17 vCPU-minutes."]}}